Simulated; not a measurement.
{"formula": "Pt2Al3", "space_group": "P-3m1", "property": "relaxed structure and ground state", "method": {"name": "OFR2", "program": "VASP 6.6.1", "in_general": "The crystal is relaxed with density functional theory in VASP, a plane-wave PAW code, using OFR2, a meta-GGA functional that takes the density's Laplacian in place of the orbitals' kinetic energy, with spin. DFT starts from a learned potential's guess (PET-MAD or PET-OMat) where that lies near the starting structure, and from the starting structure too where the guess goes far. A few collinear magnetic orders are tried wherever a moment survives, and the relaxation keeps the starting symmetry unless such an order lowers it. All this is at 0 K, for perfectly ordered crystals, without zero-point energy, spin–orbit coupling, a Hubbard U or long-range dispersion forces. VASP gives the energies, forces and stresses, and our own optimiser moves the atoms and the cell, with the stress corrected for the finite cutoff. In our tests 14 of 17 magnets with up to four atoms gave a result, for 4 to 38 core-hours each, and most larger ones hadn't after three hours on 16 CPUs. Its stress missed its energy's slope by enough to move the volumes of elemental H, Mn and Fe by 4 to 5%, and its forces on Zr were noisy by up to 0.08 eV/Å. Two elements that it doesn't take here converged in it to energies that seem too low by over 0.1 eV per atom, and a compound could do the same.", "caveats": ["In our tests this functional took one or more elements, which it isn't run on, to energies that seem too low by over 0.1 eV per atom. A compound could do the same."]}, "values": {"volume_Å3_per_atom": 15.83, "density_g_per_cm3": 9.89, "formation_energy_eV_per_atom": -1.02, "band_gap_eV": 0.0, "magnetic_order": "none"}, "structure": {"cell": {"a": 4.197, "c": 5.187}, "sites": [["Pt", "2d", "1/3", "2/3", 0.1674], ["Al", "1a", 0, 0, 0], ["Al", "2d", "1/3", "2/3", 0.6476]], "relaxed_in": "OFR2", "starting_structure": "a calculated one from the Materials Project", "before_relaxation": {"space_group": "P-3m1", "cell": {"a": 4.207, "c": 5.189}, "sites": [["Pt", "2d", "1/3", "2/3", 0.1661], ["Al", "1a", 0, 0, 0], ["Al", "2d", "1/3", "2/3", 0.6468]]}}, "notes_on_the_results": {"notes": ["Relaxed Pt₂Al₃: space group P-3m1, 5 atoms in the primitive cell, 15.83 Å³ per atom, 9.89 g/cm³", "Neighbours: Pt has 8 Al at 2.49 to 2.70 Å and 3 Pt at 2.98 Å. Al1 has 6 Pt at 2.57 Å and 6 Al at 3.04 Å. Al2 has 5 Pt (1 at 2.49, 3 at 2.61 and 1 at 2.70 Å) and 6 Al (3 at 2.87 and 3 at 3.04 Å).", "Formation energy: −1.020 eV per atom, from fcc Pt (space group Fm-3m) and fcc Al (space group Fm-3m).", "Magnetism: no moments. No lower state came from starting with parallel spins.", "Band gap (OFR2): none, so it is a metal. The density of states at the Fermi level, averaged over about 0.1 eV, is 0.17 per eV per atom."]}, "run_times": {"this_calculation": ["VASP, OFR2 single point, 4 runs (5 atoms): from 53 s (288 k-points, light settings) to 2.0 min (800 k-points) on 4 vCPUs, summing to 5.3 min.", "The learned potential PET-OMat, finite-difference Hessian to precondition DFT's relaxation, 2 runs (5 atoms): 8 to 12 s each on 4 vCPUs.", "VASP, OFR2 relaxation, 2 runs (5 atoms, 3 steps): 2.5 min (800 k-points) and 3.2 min (288 k-points) on 16 vCPUs (AMD EPYC).", "VASP, OFR2 single point with band energies (5 atoms, 800 k-points, bands at 208 k-points): 2.8 min on 16 vCPUs (AMD EPYC).", "Together these used 2.6 vCPU-hours."]}}